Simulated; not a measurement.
{"formula": "La4Ag3Sb8", "space_group": "I-42m", "property": "Mössbauer parameters", "of": {"nucleus": "121Sb"}, "method": {"name": "r²SCAN+rVV10", "program": "dft", "known_error": "In our tests its isomer shifts missed 16 measured ones by 0.5 mm/s on average, and its quadrupole couplings missed 83 measured ones of various elements, three of them Sb's, by 10% in the median."}, "notes": ["The parameters are for atoms at rest. Velocities are for the γ ray of 37.13 keV. The coupling is eQVzz, for the ground level's tabulated quadrupole moment Q of −543 mb (Stone, IAEA, INDC(NDS)-0833, 2021). A site's number counts its element's sites in the structure's order.", "The isomer shift is against InSb, from the density at the nucleus by a straight line that is fitted to the measured shifts of 16 sites. In our tests that line put InSb itself at +0.47 mm/s, and not at zero. How well it ranks similar crystals hasn't been tested.", "Spin–orbit coupling is left out, which can move the gradients at and beside Sb. In our tests it moved some heavy elements' by next to nothing, and Bi's in Bi₂Se₃ by over half."], "structure": {"cell": {"a": 6.272, "c": 21.104}, "sites": [["La", "8i", 0.2477, 0.2477, 0.1269], ["Ag", "2a", 0, 0, 0], ["Ag", "4c", 0, 0.5, 0], ["Sb", "4d", 0, 0.5, 0.25], ["Sb", "4e", 0, 0, 0.2504], ["Sb", "8i", 0.2446, 0.2446, 0.4193]], "relaxed_in": "r²SCAN+rVV10", "starting_structure": "a calculated one, made by putting other elements into a structure from the Materials Project or the Crystallography Open Database and relaxing it with the learned potential PET-OMat"}, "values": {"sites": {"Sb1": {"isomer_shift_mm_per_s": -1.25, "quadrupole_coupling_mm_per_s": 18.32, "Vzz_1e21_V_per_m2": -41.8, "asymmetry": 0, "Vzz_axis": "along c"}, "Sb2": {"isomer_shift_mm_per_s": -1.19, "quadrupole_coupling_mm_per_s": 18.76, "Vzz_1e21_V_per_m2": -42.8, "asymmetry": 0.02, "Vzz_axis": "along c"}, "Sb3": {"isomer_shift_mm_per_s": 0.67, "quadrupole_coupling_mm_per_s": -7.0, "Vzz_1e21_V_per_m2": 16.0, "asymmetry": 0.41, "Vzz_axis": "at 53° to its shortest bond (to Ag)"}}, "mean_isomer_shift_mm_per_s": -0.27}, "ground_state": {"method": "r²SCAN+rVV10", "program": "dft", "energy_above_hull_meV_per_atom": 41, "magnetic_order": "none"}, "notes_on_the_results": {"notes": ["By Löwdin's projections, Sb1's valence shell holds 1.68 s and 3.36 p electrons, of which the p orbital along the axis of Vzz holds 1.38 electrons, and the two across it 0.99 each on average; Sb2's valence shell holds 1.67 s and 3.37 p electrons, of which the p orbital along the axis of Vzz holds 1.39 electrons, and the two across it 0.99 each on average; Sb3's valence shell holds 1.60 s and 3.84 p electrons, of which the p orbital along the axis of Vzz holds 1.23 electrons, and the two across it 1.30 each on average. These counts move charge from anions to cations, so they compare only between sites with like neighbours, and to about 0.03 electron. In our tests such counts followed large changes of a gradient, but not always those of about 10%. In a few test crystals an s electron was worth about −19 mm/s of shift, and a p electron +1."]}, "run_times": {"this_property": ["r²SCAN+rVV10 single point with electric field gradients, 2 runs (15 atoms): 14 s (243 k-points) and 67 s (512 k-points) on 16 vCPUs.", "r²SCAN+rVV10 single point (15 atoms, 243 k-points): 27 s on 16 vCPUs (AMD EPYC).", "Together these used 29 vCPU-minutes."]}}